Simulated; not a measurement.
{"formula": "Ni2Ge", "space_group": "P6_3/mmc", "property": "vacancy", "of": {"defect": "Ni vacancy", "site": ["Ni", "2c", "1/3", "2/3", 0.25], "charge": 0}, "method": {"name": "r²SCAN supercell, relaxed in a fixed cell", "program": "dft", "known_error": "In 25 pure metals the vacancy's energy was 0.3 eV from the measured one on average and up to 1.1 eV off; no alloy or metallic compound was checked, and of magnetic compounds only two oxides, whose O vacancies were 0.3 and 0.9 eV too high."}, "notes": ["It is in a supercell of 72 atoms that repeats every 9.4 Å.", "An element's sites are numbered in the order in which the structure lists them.", "The remaining notes are on the crystal's structure and ground state.", "A real form can lie above another if it is made at high pressure or temperature. DFT can also misrank two forms, as r²SCAN puts rutile above anatase, and hcp Co above bcc."], "caution": "Some of these results are doubtful; see the notes after them.", "values": {"formation_energy_with_its_atom_put_in_its_element_eV": -0.07, "the_same_with_no_atom_moved_eV": 0.43, "element_as": "ferromagnetic fcc Ni (space group Fm-3m)", "change_of_net_moment_muB": 0.0}, "structure": {"cell": {"a": 3.979, "c": 5.034}, "sites": [["Ni", "2a", 0, 0, 0], ["Ni", "2c", "1/3", "2/3", 0.25], ["Ge", "2d", "1/3", "2/3", 0.75]], "relaxed_in": "r²SCAN", "starting_structure": "a calculated one from the Materials Project"}, "ground_state": {"method": "r²SCAN", "program": "dft", "energy_above_hull_meV_per_atom": 33, "magnetic_order": "none"}, "notes_on_the_results": {"notes": ["Another defect let the crystal relax to a form that is 8 meV per atom lower, so the crystal may be unstable, though in a metal so small a gain may come from the sampling of k-points.", "Of the sites that DFT relaxed, the cheapest is Ni2. Since its energy is below zero, the perfect crystal would give up some Ni to the element.", "Relaxing moves the nearest atoms: 5 Ge by between 0.30 Å inwards and 0.08 Å outwards; 6 Ni by 0.04 Å inwards on average. The distances that shorten by 0.4 Å or more, to under 3.6 Å, are 3 Ge–Ge from 3.98 to 3.46 Å.", "A learned potential (PET-OMat) gave DFT its first guesses, and found no other low minimum by pushing the atoms around this vacancy. From the undistorted crystal, DFT reached the same energy. Also relaxed: Ni1, 0.78 eV higher (its largest move is Ni's 0.08 Å). That comparison is only on the relaxation's coarser k-points.", "The remaining notes are on the crystal's structure and ground state.", "Another structure of this formula, one from the Materials Project in space group Pnma, lies 30 meV per atom below the crystal."]}, "run_times": {"this_property": ["The learned potential PET-OMat, relaxations of a supercell with a vacancy (71 atoms, 2 defect positions): 35 s on 16 vCPUs (AMD EPYC).", "r²SCAN relaxation in a fixed cell, 4 runs (3×3×3 k-mesh): from 37 s (71 atoms, 4 steps) to 2.5 min (72 atoms, 5 steps) on 16 vCPUs (AMD EPYC), summing to 6.0 min.", "r²SCAN single point, 9 runs (71 atoms): from 29 s (3×3×3 k-mesh) to 3.4 min (196 k-points) on 16 vCPUs (AMD EPYC), summing to 16 min.", "r²SCAN single point, 2 runs (6 atoms): 6 s (324 k-points) and 18 s (2,352 k-points) on 4 vCPUs (AMD EPYC).", "Together these used 6.1 vCPU-hours.", "Its runs, timed or not, include those on the perfect crystal, but not any shared ones behind its element's energy."]}}